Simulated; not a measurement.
{"formula": "AgAu3", "space_group": "I4/mmm", "property": "electric field gradients and quadrupole couplings", "method": {"name": "r²SCAN", "program": "dft", "known_error": "These runs use's own PAW data, which differ from the ground state's."}, "notes": ["The gradients are for atoms at rest. Vzz is the tensor's principal value of largest size. A coupling is the size of eQVzz/h, for the isotope's tabulated quadrupole moment Q (Stone, IAEA, INDC(NDS)-0833, 2021). A site's number counts its element's sites in the structure's order.", "Spin–orbit coupling is left out, which can move the gradients at and beside Au. In our tests it moved some heavy elements' by next to nothing, and Bi's in Bi₂Se₃ by over half."], "caution": "Some of these results are doubtful; see the notes after them.", "structure": {"cell": {"a": 4.102, "c": 8.299}, "sites": [["Ag", "2a", 0, 0, 0], ["Au", "2b", 0, 0, 0.5], ["Au", "4d", 0, 0.5, 0.25]], "relaxed_in": "r²SCAN", "starting_structure": "a calculated one from the Alexandria database"}, "values": {"sites": {"Ag": {"Vzz_1e21_V_per_m2": -0.36, "asymmetry": 0.0}, "Au1": {"Vzz_1e21_V_per_m2": -4.48, "asymmetry": 0.0, "Vzz_axis": "along c", "isotope": "197Au", "quadrupole_coupling_size_MHz": 59.2, "highest_NQR_line_MHz": 29.6}, "Au2": {"Vzz_1e21_V_per_m2": 2.86, "asymmetry": 0.0, "Vzz_axis": "along c", "isotope": "197Au", "quadrupole_coupling_size_MHz": 37.8, "highest_NQR_line_MHz": 18.9}}}, "ground_state": {"method": "r²SCAN", "program": "dft", "energy_above_hull_meV_per_atom": 0, "magnetic_order": "none"}, "notes_on_the_results": {"notes": ["By Löwdin's projections in the DFT code, Au1's d orbitals hold 9.80 electrons, and dxy + dx²−y² − (dxz + dyz)/2 − dz² is +0.01, with z along the axis of Vzz; Au2's d orbitals hold 9.78 electrons, and dxy + dx²−y² − (dxz + dyz)/2 − dz² is −0.01, with z along the axis of Vzz. These counts move charge from anions to cations, so they compare only between sites with like neighbours, and to about 0.03 electron. A positive imbalance makes Vzz more positive, but uneven p orbitals, which aren't counted, often outweigh it.", "The gradient at Au1 and Au2 is less sure than the known error says. Those of linear gold(I) were 11 to 38% too small, and those of square-planar gold(III) up to 1.9 mm/s off, most of all where the measured one is near zero.", "At Ag, a coarser mesh of k-points may change the gradient by up to a quarter, or by 0.04 × 10²¹ V/m² where it is small."]}, "run_times": {"this_property": ["r²SCAN single point with electric field gradients (4 atoms, 16,000 k-points): 57 s on 4 vCPUs (Intel Xeon).", "r²SCAN single point with electric field gradients on a coarser k-mesh as a check (4 atoms, 5,488 k-points): 32 s on 4 vCPUs (Intel Xeon).", "r²SCAN single point (4 atoms, 3,200 k-points): 19 s on 4 vCPUs (AMD EPYC).", "Together these used 7.2 vCPU-minutes."]}}